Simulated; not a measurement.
{"series": "Ions by the loss of EtCp from Rh(EtCp)L (L neutral), in the gas", "what_changes": "the ligand L", "about": "These values are gathered from the members' own records, and the series may have further members that aren't given here. A pair of members is compared in the methods that have both. The methods disagree on it if two put it in opposite orders, each by more than any stated margin, and it's otherwise too close to tell if one is within that margin. Signs are counted likewise. A percentage is null where the mean size is within the margin. Agreement between methods doesn't show that they're right.", "quantities": [{"quantity": "the threshold at 0 K of dissociative attachment, with the electron on what is lost, in eV", "methods_and_checks": ["A threshold is the least energy that an electron has to bring for the parts at rest, with no barrier or resonance calculated, and a negative one means that the step gives out energy. Single points in PySCF, in a triple-zeta basis with diffuse functions (quadruple zeta for CCSD(T)), on ωB97X-D3(BJ) structures, with a shared spin–orbit shift and, unless the value is vertical, zero-point energy. A member may never have been made. Each ion has the lowest form that any start reached. Other isomers weren't searched for, and may lie lower. Thresholds of attachment aren't checked against measurements."], "members": [{"member": "e⁻ + Rh(EtCp)(cod) → Rh(cod) + EtCp⁻ (L = cod, 1,5-cyclooctadiene)", "ωB97M-V": 2.29, "PBE0-D3(BJ)": 2.26, "r²SCAN-D4": 2.3, "B2GP-PLYP-D3(BJ)": 2.62}, {"member": "e⁻ + Rh(EtCp)(C2H4) → Rh(C2H4) + EtCp⁻ (L = C2H4, ethylene)", "ωB97M-V": 1.49, "PBE0-D3(BJ)": 1.55, "r²SCAN-D4": 1.72, "B2GP-PLYP-D3(BJ)": 1.85}, {"member": "e⁻ + Rh(EtCp)(CO) → Rh(CO) + EtCp⁻ (L = CO, carbonyl)", "note": "The triplet of Rh(EtCp)(CO) lies too close to its singlet to be sure of its spin.", "ωB97M-V": 1.2, "PBE0-D3(BJ)": 1.32, "r²SCAN-D4": 1.49, "B2GP-PLYP-D3(BJ)": 1.53}], "agreement": {"margin": 0.05, "all methods": {"on_each_member's_sign": {"agree": 3, "disagree": 0}, "on_each_pair's_order": {"agree": 3, "disagree": 0}}, "PBE0-D3(BJ) against ωB97M-V": {"on_each_member's_sign": {"agree": 3, "disagree": 0}, "on_each_pair's_order": {"agree": 3, "disagree": 0}, "mean_difference": 0.05, "mean_absolute_difference_as_percent_of_the_mean_size": 4.2, "mean_absolute_difference_in_changes_between_members_as_percent_of_their_mean_size": 13.8}, "r²SCAN-D4 against ωB97M-V": {"on_each_member's_sign": {"agree": 3, "disagree": 0}, "on_each_pair's_order": {"agree": 3, "disagree": 0}, "mean_difference": 0.177, "mean_absolute_difference_as_percent_of_the_mean_size": 10.6, "mean_absolute_difference_in_changes_between_members_as_percent_of_their_mean_size": 25.7}, "B2GP-PLYP-D3(BJ) against ωB97M-V": {"on_each_member's_sign": {"agree": 3, "disagree": 0}, "on_each_pair's_order": {"agree": 3, "disagree": 0}, "mean_difference": 0.34, "mean_absolute_difference_as_percent_of_the_mean_size": 20.5, "mean_absolute_difference_in_changes_between_members_as_percent_of_their_mean_size": 2.8}}}, {"quantity": "the threshold at 0 K of dissociative ionisation, in eV", "methods_and_checks": ["A threshold is the least energy that an electron has to bring for the parts at rest, with no barrier or resonance calculated, and a negative one means that the step gives out energy. Single points in PySCF, in a triple-zeta basis with diffuse functions (quadruple zeta for CCSD(T)), on ωB97X-D3(BJ) structures, with a shared spin–orbit shift and, unless the value is vertical, zero-point energy. A member may never have been made. Each ion has the lowest form that any start reached. Other isomers weren't searched for, and may lie lower. The check that follows covers only the members that are marked as within it. On 16 measured thresholds of dissociative ionisation (of halomethanes, three hydrides and three carbonyls), ωB97M-V is off by a mean of 0.25 eV (2.1%), which passes the limit of 3% that was set beforehand, as do its trends."], "members": [{"member": "e⁻ + Rh(EtCp)(cod) → Rh(cod)⁺ + EtCp + 2 e⁻ (L = cod, 1,5-cyclooctadiene)", "ωB97M-V": 9.9, "PBE0-D3(BJ)": 9.79, "r²SCAN-D4": 9.78, "B2GP-PLYP-D3(BJ)": 10.3}, {"member": "e⁻ + Rh(EtCp)(C2H4) → Rh(C2H4)⁺ + EtCp + 2 e⁻ (L = C2H4, ethylene)", "ωB97M-V": 10.18, "PBE0-D3(BJ)": 10.26, "r²SCAN-D4": 10.46, "B2GP-PLYP-D3(BJ)": 10.78}, {"member": "e⁻ + Rh(EtCp)(CO) → Rh(CO)⁺ + EtCp + 2 e⁻ (L = CO, carbonyl)", "note": "The triplet of Rh(EtCp)(CO) lies too close to its singlet to be sure of its spin.", "ωB97M-V": 10.55, "PBE0-D3(BJ)": 10.72, "r²SCAN-D4": 11.01, "B2GP-PLYP-D3(BJ)": 11.24}], "agreement": {"margin": 0.05, "all methods": {"on_each_member's_sign": {"agree": 3, "disagree": 0}, "on_each_pair's_order": {"agree": 3, "disagree": 0}}, "PBE0-D3(BJ) against ωB97M-V": {"on_each_member's_sign": {"agree": 3, "disagree": 0}, "on_each_pair's_order": {"agree": 3, "disagree": 0}, "mean_difference": 0.0467, "mean_absolute_difference_as_percent_of_the_mean_size": 1.2, "mean_absolute_difference_in_changes_between_members_as_percent_of_their_mean_size": 43.1}, "r²SCAN-D4 against ωB97M-V": {"on_each_member's_sign": {"agree": 3, "disagree": 0}, "on_each_pair's_order": {"agree": 3, "disagree": 0}, "mean_difference": 0.207, "mean_absolute_difference_as_percent_of_the_mean_size": 2.8, "mean_absolute_difference_in_changes_between_members_as_percent_of_their_mean_size": 89.2}, "B2GP-PLYP-D3(BJ) against ωB97M-V": {"on_each_member's_sign": {"agree": 3, "disagree": 0}, "on_each_pair's_order": {"agree": 3, "disagree": 0}, "mean_difference": 0.563, "mean_absolute_difference_as_percent_of_the_mean_size": 5.5, "mean_absolute_difference_in_changes_between_members_as_percent_of_their_mean_size": 44.6}}}, {"quantity": "the threshold at 0 K of dissociative attachment, with the electron on what remains, in eV", "methods_and_checks": ["A threshold is the least energy that an electron has to bring for the parts at rest, with no barrier or resonance calculated, and a negative one means that the step gives out energy. Single points in PySCF, in a triple-zeta basis with diffuse functions (quadruple zeta for CCSD(T)), on ωB97X-D3(BJ) structures, with a shared spin–orbit shift and, unless the value is vertical, zero-point energy. A member may never have been made. Each ion has the lowest form that any start reached. Other isomers weren't searched for, and may lie lower. Thresholds of attachment aren't checked against measurements."], "members": [{"member": "e⁻ + Rh(EtCp)(cod) → Rh(cod)⁻ + EtCp (L = cod, 1,5-cyclooctadiene)", "note": "The methods disagree on the spin of Rh(cod)⁻: the triplet is lower in PBE0-D3(BJ) and r²SCAN-D4, by up to 0.18 eV. The relaxed Rh(cod)⁻ is taken as the singlet in every method.", "ωB97M-V": 3.93, "PBE0-D3(BJ)": 3.89, "r²SCAN-D4": 3.77, "B2GP-PLYP-D3(BJ)": 4.05}, {"member": "e⁻ + Rh(EtCp)(C2H4) → Rh(C2H4)⁻ + EtCp (L = C2H4, ethylene)", "note": "In ωB97M-V, Rh(C2H4)⁻ is a mixture of spins (⟨S²⟩ is 0.53, against 0.00 for a pure singlet), and no energy is corrected for that.", "ωB97M-V": 2.86, "PBE0-D3(BJ)": 2.7, "r²SCAN-D4": 2.63, "B2GP-PLYP-D3(BJ)": 3.3}, {"member": "e⁻ + Rh(EtCp)(CO) → Rh(CO)⁻ + EtCp (L = CO, carbonyl)", "note": "The triplet of Rh(EtCp)(CO) lies too close to its singlet to be sure of its spin.", "ωB97M-V": 2.01, "PBE0-D3(BJ)": 1.76, "r²SCAN-D4": 1.65, "B2GP-PLYP-D3(BJ)": 1.68}], "agreement": {"margin": 0.05, "all methods": {"on_each_member's_sign": {"agree": 3, "disagree": 0}, "on_each_pair's_order": {"agree": 3, "disagree": 0}}, "PBE0-D3(BJ) against ωB97M-V": {"on_each_member's_sign": {"agree": 3, "disagree": 0}, "on_each_pair's_order": {"agree": 3, "disagree": 0}, "mean_difference": -0.15, "mean_absolute_difference_as_percent_of_the_mean_size": 5.1, "mean_absolute_difference_in_changes_between_members_as_percent_of_their_mean_size": 10.9}, "r²SCAN-D4 against ωB97M-V": {"on_each_member's_sign": {"agree": 3, "disagree": 0}, "on_each_pair's_order": {"agree": 3, "disagree": 0}, "mean_difference": -0.25, "mean_absolute_difference_as_percent_of_the_mean_size": 8.5, "mean_absolute_difference_in_changes_between_members_as_percent_of_their_mean_size": 10.4}, "B2GP-PLYP-D3(BJ) against ωB97M-V": {"on_each_member's_sign": {"agree": 3, "disagree": 0}, "on_each_pair's_order": {"agree": 3, "disagree": 0}, "mean_difference": 0.0767, "mean_absolute_difference_as_percent_of_the_mean_size": 10.1, "mean_absolute_difference_in_changes_between_members_as_percent_of_their_mean_size": 40.1}}}]}